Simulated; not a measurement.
{"formula": "C11H13NO", "space_group": "P2_1", "property": "relaxed structure and formation energy", "method": {"name": "r²SCAN+rVV10", "program": "dft", "known_error": "On molecular and organic crystals with hydrogen in our tests, none with a Hubbard U, it put 14 formation energies 0.1 eV per atom below their measured enthalpies, and made volumes 5% too small, on average. Its competing phases and elements may have used any of our builds. Put on one zero, their energies agreed within 0.13 meV per atom in nine of ten, but about one magnetic run in fifty ended in another state."}, "notes": ["The hull is built from a list of measured and predicted phases of these elements, in the same method. Most of those were relaxed by a learned potential and then loosely by DFT, which in a few left the potential's cell as it was.", "The formation energy leaves out zero-point energy, which matters with so much hydrogen, and in our tests those of compounds rich in N–H bonds lay 0.06 to 0.19 eV per atom below their measured enthalpies.", "The cohesive energy is relative to free atoms, and not to free molecules.", "An organic compound can lie far above the hull and still keep, since its bonds change only over high barriers.", "The groups are judged by their atoms' distances, and leave out bonds to metals.", "A label such as C1 counts that element's sites, in the structure's order.", "The formation energy is relative to graphite, H₂ molecules, O₂ molecules and N₂ molecules.", "Our list of phases has no other structure of this formula, so none was compared.", "In a crystal of molecules, the gap in r²SCAN+rVV10 was typically 35 to 45% narrower than by G₀W₀ in our tests."], "values": {"formation_energy_eV_per_atom": -0.139, "energy_above_hull_meV_per_atom": 142, "cohesive_energy_eV_per_atom": 4.86, "band_gap_eV": 3.94, "gap_is_direct": false, "least_direct_gap_eV": 4.1, "density_g_per_cm3": 1.3, "volume_Å3_per_atom": 8.59, "magnetic_order": "none", "covalent_groups_of_non_metals_per_formula_unit": {"C11H13NO": 1}, "dimensions_of_bonding": 0, "is_polar": true, "nearest_neighbours_Å": {"H–N": 1.01, "C–H": 1.08, "C–O": 1.25, "C–C": 1.39}, "neighbours": {"C1, C2, C3, C4 and C7": "1 H at 1.08 to 1.09 Å and 2 C at 1.39 to 1.40 Å (C–C–C 119 to 121°)", "C5": "1 O at 1.25 Å, 1 N at 1.33 Å and 1 C at 1.49 Å", "C6": "3 C (2 at 1.40 and 1 at 1.49 Å)", "C8": "3 H at 1.09 Å and 1 C at 1.51 Å", "C9": "2 H at 1.08 Å (115° apart) and 2 C at 1.49 and 1.50 Å (C–C–C 63°)", "C10": "4 C at 1.49 to 1.55 Å", "C11": "1 H at 1.09 Å and 3 C (2 at 1.49 and 1 at 1.55 Å)", "H1, H3, H4, H5, H7, H8, H9, H10, H11, H12 and H13": "1 C at 1.08 to 1.09 Å", "H2 and H6": "1 N at 1.01 to 1.02 Å, facing 1 O at 1.86 to 1.95 Å (N–H···O 144 to 171°)", "O": "1 C at 1.25 Å", "N": "2 H at 1.01 and 1.02 Å (116° apart) and 1 C at 1.33 Å"}, "lowest_mixture_of_other_formulas": [{"formula": "CH4", "space_group": "I-43m", "share_of_atoms": 0.385, "formation_energy_eV_per_atom": -0.258, "structure_is_from": "the Materials Project"}, {"formula": "C", "share_of_atoms": 0.346}, {"formula": "NH3·H2O", "space_group": "Pbca", "share_of_atoms": 0.269, "formation_energy_eV_per_atom": -0.675}], "energy_above_that_mixture_meV_per_atom": 142}, "structure": {"cell": {"a": 7.382, "b": 5.068, "c": 12.224, "beta": 102.31}, "sites": [["C", "2a", 0.0026, 0, 0.2302], ["C", "2a", 0.006, 0.154, 0.1364], ["C", "2a", 0.1399, 0.8138, 0.2668], ["C", "2a", 0.1474, 0.1173, 0.0791], ["C", "2a", 0.278, 0.0791, 0.5719], ["C", "2a", 0.2858, 0.778, 0.2113], ["C", "2a", 0.2854, 0.9311, 0.1161], ["C", "2a", 0.4224, 0.0385, 0.8188], ["C", "2a", 0.4098, 0.3746, 0.3317], ["C", "2a", 0.4415, 0.5916, 0.2547], ["C", "2a", 0.4809, 0.1076, 0.6171], ["H", "2a", 0.0994, 0.8019, 0.8916], ["H", "2a", 0.0467, 0.3019, 0.5057], ["H", "2a", 0.106, 0.5273, 0.7234], ["H", "2a", 0.1341, 0.6992, 0.3409], ["H", "2a", 0.1502, 0.2356, 0.0054], ["H", "2a", 0.2476, 0.4814, 0.5537], ["H", "2a", 0.272, 0.3443, 0.3461], ["H", "2a", 0.3175, 0.8978, 0.7785], ["H", "2a", 0.3505, 0.2172, 0.8363], ["H", "2a", 0.3953, 0.9076, 0.0707], ["H", "2a", 0.4513, 0.754, 0.4252], ["H", "2a", 0.4946, 0.9538, 0.8985], ["H", "2a", 0.4889, 0.1959, 0.3283], ["O", "2a", 0.2005, 0.8591, 0.5634], ["N", "2a", 0.1854, 0.3021, 0.5413]], "relaxed_in": "r²SCAN+rVV10", "before_relaxation": {"source": "a measured one from the Crystallography Open Database", "space_group": "P2_1", "cell": {"a": 7.505, "b": 5.106, "c": 12.428, "beta": 101.03}, "sites": [["C", "2a", 0.0245, 0, 0.2267], ["C", "2a", 0.0299, 0.1447, 0.1331], ["C", "2a", 0.16, 0.8208, 0.2656], ["C", "2a", 0.1719, 0.1072, 0.0785], ["C", "2a", 0.273, 0.0857, 0.5714], ["C", "2a", 0.3061, 0.7817, 0.2121], ["C", "2a", 0.3081, 0.9267, 0.1177], ["C", "2a", 0.4028, 0.0422, 0.8135], ["C", "2a", 0.4227, 0.382, 0.3329], ["C", "2a", 0.4582, 0.5969, 0.2574], ["C", "2a", 0.4718, 0.1148, 0.6173], ["H", "2a", 0.0629, 0.7682, 0.8932], ["H", "2a", 0.0663, 0.3039, 0.5158], ["H", "2a", 0.0729, 0.524, 0.7354], ["H", "2a", 0.1537, 0.7225, 0.3296], ["H", "2a", 0.1766, 0.2048, 0.014], ["H", "2a", 0.2412, 0.4585, 0.552], ["H", "2a", 0.297, 0.3619, 0.3454], ["H", "2a", 0.3117, 0.9192, 0.7756], ["H", "2a", 0.3433, 0.2062, 0.8275], ["H", "2a", 0.4044, 0.9021, 0.079], ["H", "2a", 0.4611, 0.7389, 0.4229], ["H", "2a", 0.4634, 0.9657, 0.8833], ["H", "2a", 0.4895, 0.2154, 0.331], ["O", "2a", 0.1983, 0.868, 0.5607], ["N", "2a", 0.1834, 0.3078, 0.5432]]}}, "measured": ["Measured at 100 K: a = 7.505 Å, b = 5.106 Å, c = 12.428 Å and β = 101.03° (Journal of the American Chemical Society, 2011; COD 4106879). The relaxed volume is 4.4% smaller. In the measured cell, the relaxed fractional coordinates put every atom but H within 0.21 Å of its measured place, and every H within 0.34 Å. A measured place of H is often rough, above all where it was found with X-rays, which hardly see H and put it too near the atom that it is bonded to."], "notes_on_the_results": {"notes": ["DFT reaches this structure both by itself and after a learned potential has taken the relaxation's first steps. No distortion of lower symmetry was looked for, except any that an order of spins or orbitals brings, so the crystal may be unstable against one.", "The strongest bonds, judged by their lengths, form separate C₁₁H₁₃ON groups, and the shortest contact between those is H–O at 1.86 Å. Between atoms other than H it is O–N at 2.84 Å.", "No moments survive from a start with parallel spins.", "The band gap is indirect, from a point near k = (0.5, 0.38, −0.5) to the zone-boundary point k = (0, 0, 0.5). The least direct gap lies at the zone-boundary point k = (0, 0, 0.5). Here k is in the reciprocal axes of the conventional cell."]}, "run_times": {"relaxation_and_ground_state": ["The learned potential PET-MAD, first guess at the structure, which DFT may not use (52 atoms): 31 s on 4 vCPUs (AMD EPYC).", "r²SCAN+rVV10 single point, 2 runs (52 atoms, spin-polarised): 13 s (18 k-points) and 21 s (24 k-points) on 16 vCPUs (Intel Xeon).", "r²SCAN+rVV10 relaxation, 5 runs (52 atoms): from 12 s (24 k-points, 2 steps) to 46 s (18 k-points, 11 steps) on 16 vCPUs (Intel Xeon), summing to 2.8 min.", "r²SCAN+rVV10 single point with band energies, 3 runs (52 atoms, 24 k-points): from 14 s (bands at 11 k-points) to 33 s (bands at 77 k-points) on 16 vCPUs (Intel Xeon), summing to 66 s.", "Together these used 73 vCPU-minutes."]}}